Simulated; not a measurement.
{"material": "Al₀.₁₂₅Ga₀.₈₇₅N/Al₀.₃₇₅Ga₀.₆₂₅N on AlN(0001)", "family": "junctions of wurtzite nitrides and oxides", "design": {"substrate": "AlN", "face": "0001", "first": "Al0.125Ga0.875N", "second": "Al0.375Ga0.625N"}, "junction": "Al₀.₁₂₅Ga₀.₈₇₅N/Al₀.₃₇₅Ga₀.₆₂₅N on AlN(0001)", "substrate": "AlN", "face": "0001", "method": "VASP. Each layer is strained to the substrate's lattice and relaxed in r²SCAN+rVV10. Its band edges are HSE06's, plus the shift that spin–orbit coupling gives the valence edge in r²SCAN. A superlattice of the two, relaxed in r²SCAN, lines them up. An alloy's conduction edge is the centre of its lowest unfolded valley.", "check_against_measurements": {"summary": "Against ten measured wurtzite junctions, all with GaN or ZnO as one side, changes in the barrier for holes were worse than predicting none. That comes from ScAlN on GaN, which missed a second-hand value (Jin et al., 2020, as quoted by Lonergan et al., 2026) by 0.79 eV. Our DFT code gives the same barrier within 0.01, and the cause is unchecked. Scandium was left out of these rules after that was seen. The other nine missed by 0.07 on average, where their measured barriers average only 0.11 and none is over 0.25, so they miss the bar too. Of four barriers for electrons, two came out at about half the measured value, and one at over twice it. Larger barriers are unchecked, and the gaps weren't scored.", "properties": {"barrier for electrons": {"bar": "missed, with only four measured junctions against the six needed, which were 0.18 eV off on barriers that average 0.33", "least_change_taken_as_resolved": "0.35 eV"}, "barrier for holes": {"bar": "missed, with an error in a change of 0.25 eV, or 0.09 without one junction with scandium, where predicting no change has 0.17 and the bar is half of that", "least_change_taken_as_resolved": "0.35 eV"}}, "failed": {"barrier for holes, counting one junction with scandium, which was then left out of the family": "an error in a change of 0.25 eV, against a bar of 0.09 and 0.17 for predicting no change"}}, "limits": "The atoms are at rest and the interfaces abrupt. Each layer is taken as coherent and uniform, whether or not it could be grown so. This method's gaps are mostly too small, by up to about 0.3 eV in cubic III–V compounds, 0.5 in cubic II–VI ones and 0.9 in ZnO, so it can close a narrow gap that is really open. On this polar face the layers' polarisation gives them fields. The barriers are the steps at the interfaces, without those. An alloy's small cell can split its top valence bands without any strain, which lifts its valence edge. The small cell also mixes the valleys, so the conduction edge can lie 0.3 eV above the cell's lowest level, and is then uncertain by about 0.1. The line-up is the mean over two cuts of the alloy's cell, of which the first is shown.", "definition": "A barrier is the step in energy that a carrier meets in passing from the first layer into the second, as the mean of the superlattice's two interfaces. For electrons it is the second layer's conduction edge less the first's, and for holes the first layer's valence edge less the second's.", "barriers_eV": {"HSE06": {"electrons": 0.312, "holes": 0.238}, "HSE06 with spin–orbit coupling": {"electrons": 0.312, "holes": 0.237}}, "alignment_as_calculated": "of type I, with both carriers in the first layer, though its smaller barrier is near enough to zero for the method's error to change the type", "fields_along_0001_in_the_superlattices_layers_MV_per_cm": [-1.1, 1.3], "first_layer": {"material": "Al0.125Ga0.875N", "cell": "one special quasirandom structure of 32 atoms", "unstrained_a_by_Vegards_law_A": 3.172, "mean_strain_in_plane_percent": -2.21, "strain_along_growth_axis_percent": 1.15, "mean_tensile_stress_in_plane_GPa": -10.7, "mean_bond_lengths_A": {"Al–N": 1.874, "Ga–N": 1.925}, "band_gap_eV": {"HSE06": 3.584, "HSE06 with spin–orbit coupling": 3.584}, "HSE06_valleys_above_conduction_edge_eV": {"Γ": [0.0], "U": [1.81, 1.82, 1.81], "K": [2.38], "M": [3.08, 3.09, 3.08]}, "r2SCAN_splitting_of_top_two_valence_bands_by_strain_and_the_cells_low_symmetry_eV": 0.007, "structure_before_relaxing": {"cell_A": [[6.204, 0.0, 0.0], [-3.102, 5.373, 0.0], [0.0, 0.0, 10.449]], "symbols": ["Al", "N", "Ga", "N", "Ga", "N", "Ga", "N", "Ga", "N", "Al", "N", "Ga", "N", "Ga", "N", "Ga", "N", "Ga", "N", "Ga", "N", "Ga", "N", "Ga", "N", "Ga", "N", "Ga", "N", "Ga", "N"], "positions_A": [[-0.0, 1.791, 1.306], [-0.0, 1.791, 3.265], [1.551, 0.895, 3.918], [1.551, 0.895, 0.653], [-0.0, 1.791, 6.531], [-0.0, 1.791, 8.49], [1.551, 0.895, 9.143], [1.551, 0.895, 5.878], [-1.551, 4.477, 1.306], [-1.551, 4.477, 3.265], [-0.0, 3.582, 3.918], [-0.0, 3.582, 0.653], [-1.551, 4.477, 6.531], [-1.551, 4.477, 8.49], [-0.0, 3.582, 9.143], [-0.0, 3.582, 5.878], [3.102, 1.791, 1.306], [3.102, 1.791, 3.265], [4.653, 0.895, 3.918], [4.653, 0.895, 0.653], [3.102, 1.791, 6.531], [3.102, 1.791, 8.49], [4.653, 0.895, 9.143], [4.653, 0.895, 5.878], [1.551, 4.477, 1.306], [1.551, 4.477, 3.265], [3.102, 3.582, 3.918], [3.102, 3.582, 0.653], [1.551, 4.477, 6.531], [1.551, 4.477, 8.49], [3.102, 3.582, 9.143], [3.102, 3.582, 5.878]]}, "structure_after_relaxing": {"cell_A": [[6.204, 0.0, 0.0], [-3.102, 5.373, 0.0], [0.0, 0.0, 10.429]], "symbols": ["Al", "N", "Ga", "N", "Ga", "N", "Ga", "N", "Ga", "N", "Al", "N", "Ga", "N", "Ga", "N", "Ga", "N", "Ga", "N", "Ga", "N", "Ga", "N", "Ga", "N", "Ga", "N", "Ga", "N", "Ga", "N"], "positions_A": [[-0.0, 1.793, 1.318], [-0.0, 1.831, 3.21], [1.543, 0.899, 3.911], [1.514, 0.913, 0.668], [0.0, 1.799, 6.52], [-0.0, 1.794, 8.457], [1.546, 0.895, 9.147], [1.549, 0.897, 5.851], [-1.548, 4.477, 1.325], [-1.518, 4.459, 3.269], [-0.0, 3.574, 3.9], [0.0, 3.542, 0.662], [-1.541, 4.474, 6.517], [-1.545, 4.478, 8.462], [-0.0, 3.579, 9.149], [0.0, 3.578, 5.79], [3.102, 1.79, 1.312], [3.102, 1.792, 3.247], [4.66, 0.899, 3.911], [4.69, 0.913, 0.668], [3.102, 1.788, 6.53], [3.102, 1.787, 8.473], [4.658, 0.895, 9.147], [4.655, 0.897, 5.851], [1.548, 4.477, 1.325], [1.518, 4.459, 3.269], [3.102, 3.584, 3.923], [3.102, 3.585, 0.644], [1.541, 4.474, 6.517], [1.545, 4.478, 8.462], [3.102, 3.584, 9.133], [3.102, 3.581, 5.861]]}}, "second_layer": {"material": "Al0.375Ga0.625N", "cell": "one special quasirandom structure of 32 atoms", "unstrained_a_by_Vegards_law_A": 3.152, "mean_strain_in_plane_percent": -1.59, "strain_along_growth_axis_percent": 0.94, "mean_tensile_stress_in_plane_GPa": -7.6, "mean_bond_lengths_A": {"Al–N": 1.88, "Ga–N": 1.929}, "band_gap_eV": {"HSE06": 4.134, "HSE06 with spin–orbit coupling": 4.133}, "HSE06_valleys_above_conduction_edge_eV": {"Γ": [0.0], "U": [1.5, 1.5, 1.51], "K": [1.95], "M": [2.58, 2.58, 2.59]}, "r2SCAN_splitting_of_top_two_valence_bands_by_strain_and_the_cells_low_symmetry_eV": 0.017, "structure_before_relaxing": {"cell_A": [[6.204, 0.0, 0.0], [-3.102, 5.373, 0.0], [0.0, 0.0, 10.302]], "symbols": ["Al", "N", "Ga", "N", "Ga", "N", "Al", "N", "Ga", "N", "Al", "N", "Ga", "N", "Ga", "N", "Ga", "N", "Ga", "N", "Ga", "N", "Al", "N", "Ga", "N", "Ga", "N", "Al", "N", "Al", "N"], "positions_A": [[-0.0, 1.791, 1.288], [-0.0, 1.791, 3.219], [1.551, 0.895, 3.863], [1.551, 0.895, 0.644], [-0.0, 1.791, 6.439], [-0.0, 1.791, 8.371], [1.551, 0.895, 9.015], [1.551, 0.895, 5.795], [-1.551, 4.477, 1.288], [-1.551, 4.477, 3.219], [-0.0, 3.582, 3.863], [-0.0, 3.582, 0.644], [-1.551, 4.477, 6.439], [-1.551, 4.477, 8.371], [-0.0, 3.582, 9.015], [-0.0, 3.582, 5.795], [3.102, 1.791, 1.288], [3.102, 1.791, 3.219], [4.653, 0.895, 3.863], [4.653, 0.895, 0.644], [3.102, 1.791, 6.439], [3.102, 1.791, 8.371], [4.653, 0.895, 9.015], [4.653, 0.895, 5.795], [1.551, 4.477, 1.288], [1.551, 4.477, 3.219], [3.102, 3.582, 3.863], [3.102, 3.582, 0.644], [1.551, 4.477, 6.439], [1.551, 4.477, 8.371], [3.102, 3.582, 9.015], [3.102, 3.582, 5.795]]}, "structure_after_relaxing": {"cell_A": [[6.204, 0.0, 0.0], [-3.102, 5.373, 0.0], [0.0, 0.0, 10.3]], "symbols": ["Al", "N", "Ga", "N", "Ga", "N", "Al", "N", "Ga", "N", "Al", "N", "Ga", "N", "Ga", "N", "Ga", "N", "Ga", "N", "Ga", "N", "Al", "N", "Ga", "N", "Ga", "N", "Al", "N", "Al", "N"], "positions_A": [[-0.002, 1.787, 1.276], [-0.003, 1.83, 3.174], [1.545, 0.9, 3.856], [1.513, 0.913, 0.612], [-0.001, 1.796, 6.455], [0.001, 1.753, 8.398], [1.548, 0.896, 9.023], [1.553, 0.899, 5.792], [-1.556, 4.478, 1.284], [-1.52, 4.456, 3.233], [0.002, 3.575, 3.859], [0.002, 3.544, 0.656], [-1.544, 4.475, 6.453], [-1.58, 4.498, 8.402], [0.006, 3.583, 9.019], [0.035, 3.598, 5.761], [3.104, 1.792, 1.258], [3.105, 1.794, 3.199], [4.658, 0.897, 3.867], [4.69, 0.911, 0.602], [3.104, 1.788, 6.479], [3.101, 1.787, 8.437], [4.657, 0.889, 9.01], [4.652, 0.859, 5.815], [1.554, 4.48, 1.285], [1.519, 4.459, 3.228], [3.099, 3.582, 3.881], [3.099, 3.588, 0.578], [1.545, 4.476, 6.447], [1.58, 4.498, 8.344], [3.096, 3.587, 8.996], [3.069, 3.597, 5.827]]}}, "superlattice_before_relaxing": {"cell_A": [[6.204, 0.0, 0.0], [-3.102, 5.373, 0.0], [0.0, 0.0, 31.093]], "symbols": ["Al", "N", "Ga", "N", "Ga", "N", "Ga", "N", "Ga", "N", "Al", "N", "Ga", "N", "Ga", "N", "Ga", "N", "Ga", "N", "Ga", "N", "Ga", "N", "Ga", "N", "Ga", "N", "Ga", "N", "Ga", "N", "Al", "N", "Ga", "N", "Ga", "N", "Al", "N", "Ga", "N", "Ga", "N", "Ga", "N", "Ga", "N", "Al", "N", "Ga", "N", "Ga", "N", "Al", "N", "Ga", "N", "Al", "N", "Ga", "N", "Ga", "N", "Ga", "N", "Ga", "N", "Ga", "N", "Al", "N", "Ga", "N", "Ga", "N", "Al", "N", "Al", "N", "Al", "N", "Ga", "N", "Ga", "N", "Al", "N", "Ga", "N", "Ga", "N", "Ga", "N", "Ga", "N"], "positions_A": [[-0.0, 1.793, 1.318], [0.0, 1.831, 3.21], [1.543, 0.899, 3.911], [1.514, 0.913, 0.668], [0.0, 1.799, 6.52], [-0.0, 1.794, 8.457], [1.546, 0.895, 9.147], [1.549, 0.897, 5.851], [-1.548, 4.477, 1.325], [-1.518, 4.459, 3.269], [-0.0, 3.574, 3.9], [0.0, 3.542, 0.662], [-1.541, 4.474, 6.517], [-1.545, 4.478, 8.462], [-0.0, 3.579, 9.149], [0.0, 3.578, 5.79], [3.102, 1.79, 1.312], [3.102, 1.792, 3.247], [4.66, 0.899, 3.911], [4.69, 0.913, 0.668], [3.102, 1.788, 6.53], [3.102, 1.787, 8.473], [4.658, 0.895, 9.147], [4.655, 0.897, 5.851], [1.548, 4.477, 1.325], [1.518, 4.459, 3.269], [3.102, 3.584, 3.923], [3.102, 3.585, 0.644], [1.541, 4.474, 6.517], [1.545, 4.478, 8.462], [3.102, 3.584, 9.133], [3.102, 3.581, 5.861], [-0.0, 1.793, 11.746], [0.0, 1.831, 13.639], [1.543, 0.899, 14.339], [1.514, 0.913, 11.096], [-1.548, 4.477, 11.753], [-1.518, 4.459, 13.698], [-0.0, 3.574, 14.329], [0.0, 3.542, 11.091], [3.102, 1.79, 11.741], [3.102, 1.792, 13.676], [4.66, 0.899, 14.339], [4.69, 0.913, 11.096], [1.548, 4.477, 11.753], [1.518, 4.459, 13.698], [3.102, 3.584, 14.351], [3.102, 3.585, 11.072], [-0.002, 1.787, 16.919], [-0.003, 1.83, 18.816], [1.545, 0.9, 19.498], [1.513, 0.913, 16.255], [-0.001, 1.796, 22.098], [0.001, 1.753, 24.041], [1.548, 0.896, 24.666], [1.553, 0.899, 21.435], [-1.556, 4.478, 16.927], [-1.52, 4.456, 18.876], [0.002, 3.575, 19.502], [0.002, 3.544, 16.299], [-1.544, 4.475, 22.096], [-1.58, 4.498, 24.045], [0.006, 3.583, 24.662], [0.035, 3.598, 21.404], [3.104, 1.792, 16.901], [3.105, 1.794, 18.842], [4.658, 0.897, 19.51], [4.69, 0.911, 16.245], [3.104, 1.788, 22.122], [3.101, 1.787, 24.08], [4.657, 0.889, 24.653], [4.652, 0.859, 21.458], [1.554, 4.48, 16.928], [1.519, 4.459, 18.87], [3.099, 3.582, 19.524], [3.099, 3.588, 16.221], [1.545, 4.476, 22.089], [1.58, 4.498, 23.986], [3.096, 3.587, 24.639], [3.069, 3.597, 21.47], [-0.002, 1.787, 27.219], [-0.003, 1.83, 29.117], [1.545, 0.9, 29.799], [1.513, 0.913, 26.556], [-1.556, 4.478, 27.227], [-1.52, 4.456, 29.177], [0.002, 3.575, 29.802], [0.002, 3.544, 26.599], [3.104, 1.792, 27.201], [3.105, 1.794, 29.142], [4.658, 0.897, 29.81], [4.69, 0.911, 26.545], [1.554, 4.48, 27.229], [1.519, 4.459, 29.171], [3.099, 3.582, 29.825], [3.099, 3.588, 26.522]]}, "superlattice_after_relaxing": {"cell_A": [[6.204, 0.0, 0.0], [-3.102, 5.373, 0.0], [0.0, 0.0, 31.093]], "symbols": ["Al", "N", "Ga", "N", "Ga", "N", "Ga", "N", "Ga", "N", "Al", "N", "Ga", "N", "Ga", "N", "Ga", "N", "Ga", "N", "Ga", "N", "Ga", "N", "Ga", "N", "Ga", "N", "Ga", "N", "Ga", "N", "Al", "N", "Ga", "N", "Ga", "N", "Al", "N", "Ga", "N", "Ga", "N", "Ga", "N", "Ga", "N", "Al", "N", "Ga", "N", "Ga", "N", "Al", "N", "Ga", "N", "Al", "N", "Ga", "N", "Ga", "N", "Ga", "N", "Ga", "N", "Ga", "N", "Al", "N", "Ga", "N", "Ga", "N", "Al", "N", "Al", "N", "Al", "N", "Ga", "N", "Ga", "N", "Al", "N", "Ga", "N", "Ga", "N", "Ga", "N", "Ga", "N"], "positions_A": [[-0.001, 1.801, 1.308], [-0.001, 1.835, 3.203], [1.541, 0.898, 3.901], [1.512, 0.914, 0.672], [-0.0, 1.798, 6.513], [-0.0, 1.793, 8.453], [1.547, 0.895, 9.139], [1.548, 0.895, 5.844], [-1.539, 4.471, 1.311], [-1.515, 4.457, 3.26], [-0.001, 3.575, 3.897], [-0.001, 3.536, 0.601], [-1.542, 4.473, 6.51], [-1.546, 4.477, 8.457], [-0.0, 3.579, 9.142], [-0.0, 3.578, 5.786], [3.101, 1.787, 1.315], [3.101, 1.791, 3.247], [4.661, 0.898, 3.9], [4.69, 0.914, 0.674], [3.102, 1.788, 6.521], [3.102, 1.787, 8.467], [4.657, 0.895, 9.14], [4.655, 0.895, 5.843], [1.537, 4.471, 1.312], [1.513, 4.457, 3.26], [3.101, 3.585, 3.911], [3.101, 3.583, 0.659], [1.541, 4.473, 6.51], [1.546, 4.477, 8.457], [3.102, 3.583, 9.129], [3.102, 3.581, 5.853], [0.0, 1.793, 11.736], [0.001, 1.831, 13.628], [1.539, 0.9, 14.341], [1.515, 0.913, 11.091], [-1.547, 4.477, 11.75], [-1.515, 4.46, 13.697], [0.0, 3.57, 14.324], [0.0, 3.542, 11.087], [3.102, 1.787, 11.738], [3.102, 1.788, 13.677], [4.666, 0.9, 14.338], [4.689, 0.913, 11.091], [1.547, 4.477, 11.75], [1.515, 4.46, 13.697], [3.103, 3.584, 14.338], [3.102, 3.585, 11.073], [-0.001, 1.801, 16.923], [-0.002, 1.837, 18.82], [1.544, 0.899, 19.504], [1.513, 0.912, 16.291], [-0.0, 1.797, 22.107], [0.001, 1.755, 24.046], [1.548, 0.898, 24.671], [1.552, 0.899, 21.44], [-1.538, 4.468, 16.928], [-1.514, 4.454, 18.879], [0.004, 3.577, 19.516], [-0.0, 3.535, 16.217], [-1.544, 4.476, 22.105], [-1.58, 4.499, 24.051], [0.007, 3.585, 24.67], [0.036, 3.6, 21.414], [3.104, 1.788, 16.926], [3.105, 1.793, 18.86], [4.661, 0.896, 19.516], [4.693, 0.913, 16.286], [3.104, 1.79, 22.126], [3.102, 1.789, 24.082], [4.656, 0.89, 24.658], [4.654, 0.859, 21.462], [1.539, 4.47, 16.923], [1.514, 4.457, 18.869], [3.099, 3.585, 19.528], [3.103, 3.583, 16.272], [1.547, 4.477, 22.098], [1.581, 4.499, 23.991], [3.096, 3.588, 24.647], [3.069, 3.6, 21.473], [-0.002, 1.788, 27.218], [-0.002, 1.829, 29.109], [1.539, 0.902, 29.817], [1.514, 0.916, 26.555], [-1.555, 4.482, 27.232], [-1.519, 4.462, 29.177], [-0.001, 3.571, 29.801], [0.002, 3.547, 26.603], [3.103, 1.792, 27.21], [3.102, 1.79, 29.15], [4.664, 0.903, 29.82], [4.689, 0.912, 26.547], [1.554, 4.484, 27.239], [1.517, 4.463, 29.181], [3.102, 3.584, 29.82], [3.098, 3.589, 26.529]]}, "run_times": ["r²SCAN+rVV10 relaxation of a strained layer in VASP, 2 runs (32 atoms): 836 to 1,243 s each on 16 vCPUs (AMD EPYC).", "r²SCAN and HSE06 levels of a strained layer in VASP, 2 runs (32 atoms): 1,508 to 3,158 s each on 16 vCPUs (AMD EPYC).", "r²SCAN levels of a strained layer, without and with spin–orbit coupling, in VASP, 2 runs (32 atoms): 513 to 1,049 s each on 16 vCPUs (AMD EPYC).", "r²SCAN relaxation of the superlattice in VASP, 2 runs (96 atoms): 876 to 1,576 s each on 60 vCPUs (AMD EPYC)."]}